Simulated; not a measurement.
{"formula": "La3Al2Si3", "space_group": "Cmcm", "property": "electric field gradients and quadrupole couplings", "method": {"name": "r²SCAN", "program": "dft", "known_error": "In our tests on 74 crystals, none a known magnet or with a U, 83 quadrupole couplings lay typically 10% from the measured ones, but small ones can be far off, and in four salts with nearly degenerate d orbitals Fe's Mössbauer splittings were mostly 1.6 to 3 times too large."}, "notes": ["The gradients are for atoms at rest. Vzz is the tensor's principal value of largest size. A coupling is the size of eQVzz/h, for the isotope's tabulated quadrupole moment Q (Stone, IAEA, INDC(NDS)-0833, 2021). A site's number counts its element's sites in the structure's order.", "The gradients are those of the magnetic state, whose order, uneven filling of the orbitals or slight distortion can give a site a gradient or an asymmetry that the structure's symmetry forbids. Where it makes a site's atoms differ, the largest is given. An NQR line leaves out the hyperfine field of that order, which would split it."], "caution": "Some of these results are doubtful; see the notes after them.", "structure": {"cell": {"a": 4.267, "b": 11.472, "c": 15.777}, "sites": [["La", "4c", 0, 0.0425, 0.25], ["La", "8f", 0, 0.3481, 0.0917], ["Al", "8f", 0, 0.3632, 0.6192], ["Si", "4c", 0, 0.7627, 0.25], ["Si", "8f", 0, 0.0681, 0.0556]], "relaxed_in": "r²SCAN", "starting_structure": "a calculated one from the Alexandria database"}, "values": {"sites": {"La1": {"Vzz_1e21_V_per_m2": -5.18, "asymmetry": 0.2, "isotope": "139La", "quadrupole_coupling_size_MHz": 25.8, "highest_NQR_line_MHz": 5.51}, "La2": {"Vzz_1e21_V_per_m2": 2.0, "asymmetry": 0.19, "isotope": "139La", "quadrupole_coupling_size_MHz": 9.97, "highest_NQR_line_MHz": 2.13}, "Al": {"Vzz_1e21_V_per_m2": -1.12, "asymmetry": 0.04, "Vzz_axis": "at 84° to its shortest bond (to Si)", "isotope": "27Al", "quadrupole_coupling_size_MHz": 3.96, "highest_NQR_line_MHz": 1.19}, "Si1": {"Vzz_1e21_V_per_m2": 2.46, "asymmetry": 0.36}, "Si2": {"Vzz_1e21_V_per_m2": -1.84, "asymmetry": 0.45}}}, "ground_state": {"method": "r²SCAN", "program": "dft", "energy_above_hull_meV_per_atom": 89, "magnetic_order": "ferromagnetic", "kind_of_order_is_decided_in_this_method": false}, "notes_on_the_results": {"notes": ["Among the atoms of Al, Vzz lies along 2 different directions.", "By Löwdin's projections, Al's p orbital along the axis of Vzz holds 0.87 electrons, and the two across it 0.70 each on average. These counts move charge from anions to cations, so they compare only between sites with like neighbours, and to about 0.03 electron. In our tests an imbalance of under 0.2 electron followed the gradient poorly.", "At La1, La2, Si1 and Si2, a coarser mesh of k-points may change the gradient by up to a quarter, or by 0.04 × 10²¹ V/m² where it is small.", "The remaining notes are on the crystal's structure and ground state.", "The magnetic order is undecided, since a rougher run with opposed spins, which are slight within the atomic spheres, ended near or below parallel spins and wasn't followed up. DFT often gives a metal weak moments that the real one lacks, so this one's may not be real."]}, "run_times": {"this_property": ["r²SCAN single point with electric field gradients, 2 runs (16 atoms, spin-polarised): 44 s (480 k-points) and 64 s (288 k-points) on 16 vCPUs.", "r²SCAN single point (16 atoms, 288 k-points, spin-polarised): 69 s on 16 vCPUs (AMD EPYC).", "Together these used 47 vCPU-minutes."]}}